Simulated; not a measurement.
{"formula": "Pr2Ir2O7", "space_group": "Fd-3m", "property": "altermagnetism and spin splitting", "method": {"name": "r²SCAN", "program": "our DFT code", "known_error": "Its classing of a given order agreed with a second analysis for all 137 antiferromagnets in our tests, so it is as sure as the calculated order and structure."}, "notes": ["These values belong to the calculated collinear order, which may well not be the real one, and another order would have others.", "The class leaves out the moments of the 4f electrons that are held in the core, and so holds only while those have no order of their own.", "The values leave out spin–orbit coupling.", "The remaining notes are on the crystal's structure and ground state.", "Pr is calculated as trivalent, with its 4f electrons held in the core, so their moment and levels are left out. Its PAW file is pslibrary's, regenerated with an added f projector that was set by agreement with VASP.", "Without a U, r²SCAN can turn an insulating oxide or halide with moments into a metal.", "r²SCAN can give a metal moments that are too large, or that the real one lacks, and can choose the wrong order."], "caution": "The crystal's structure or ground state is in some doubt; see the notes after the results.", "structure": {"origin_choice": 2, "cell": {"a": 10.446}, "sites": [["Pr", "16c", 0, 0, 0], ["Ir", "16d", 0.5, 0.5, 0.5], ["O", "8a", 0.125, 0.125, 0.125], ["O", "48f", 0.4201, 0.125, 0.125]], "relaxed_in": "r²SCAN", "starting_structure": "a calculated one from the Materials Project"}, "values": {"is_altermagnet_without_4f_moments": false, "largest_spin_moment_within_a_sphere_without_4f_moments_μB": 0.36, "best_other_order_less_best_altermagnet_meV_per_magnetic_atom": -12}, "ground_state": {"method": "r²SCAN", "program": "our DFT code", "energy_above_hull_meV_per_atom": 13, "magnetic_order_without_4f_moments": "antiferromagnetic", "kind_of_order_is_decided_in_this_method": false}, "notes_on_the_results": {"notes": ["In the calculated order, spins are opposed in 1/3 of the Ir–Ir pairs at 3.69 Å. The real crystal's pattern can be another.", "It isn't an altermagnet, since a translation takes one spin's atoms to the other's, which makes the two spins' bands the same at every k-point. Of the orders that were searched, the best altermagnet lies 12 meV per Ir higher. That compares the best order of each sort on the structure and k-points of the search's rougher runs, and so leaves out what each gains by relaxing.", "The remaining notes are on the crystal's structure and ground state.", "The magnetic order is undecided, since the lowest states are too close to rank with confidence.", "The ground state leaves out spin–orbit coupling, which is strong on Ir, and can change or remove the moments, and with them the order and any gap.", "A further run with spin–orbit coupling ended with markedly other moments than the ground state's, which may or may not be the coupling's doing."]}}